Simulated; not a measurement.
{"material": "amorphous SiO₂/largely crystalline HfO₂ with an oxide layer of 75% Lu and 25% La", "family": "dipole layers between amorphous silica and largely crystalline hafnia", "design": {"dopant": "La", "codopant": "Lu", "share": 75}, "added_cations_1e14_per_cm2": {"La": 1.81, "Lu": 5.44}, "method": "Learned potentials made this structure. NEP89 quenched the two films, and PET-MAD relaxed them, and then, with every mass set to 25 u, melted the middle of the stack at 5000 K, held it at 3200 K for 4.5 ps, cooled it to 1400 K in 9 ps and then to 100 K, and relaxed it. r²SCAN at 500 eV (PAW, Γ point, dipole correction) then relaxed it for up to 12 steps, towards 0.12 eV/Å. Atoms tagged 0 stayed where the potentials put them, and those tagged 2 moved as one body. The undoped stacks' and crystalline oxides' values were calculated beforehand in the DFT code, with the same PAW files. A threshold shift is the vacuum step of a blank, which is the same stack with a layer of HfO₂, less this stack's.", "check_against_measurements": "This method missed its check: for six elements, differences between mean shifts were 0.32 V off, where 0.25 was allowed and predicting no change gives 0.44. That supports a large change's direction, and not its size. The other quantities are unchecked. No measured shift was compared for Lu.", "limits": "There is no silicon channel, gate metal or fixed charge, and the layer was put at the interface by hand. The potentials have no explicit long-range electrostatics. PET-MAD's energies favour large dipoles more than r²SCAN's do, so it probably exaggerates differences between layers. The slab's free faces can set its gap. The melt's height is fixed by an assumed volume for each oxide, which the added thickness mostly repeats.", "note": "This is one small glass. Its step scatters from glass to glass by 0.6 to 1.2 V, depending on the layer, so only the mean of many is a prediction. A state's shares are as the DFT code divides it among the atoms, and another division would give other shares.", "zero_of_the_shifts": "The blank only adds HfO₂ to HfO₂, which should shift nothing, yet its vacuum step lies 0.26 ± 0.05 V from that of the stack with no layer, for an unknown cause. So the zero of these shifts is unsure by about that much, and those from the blank were mostly more negative than the measured ones.", "threshold_shift_of_all_cells_V": {"mean": -0.294, "standard_error": 0.073, "cells": 128, "mean_from_the_stack_with_no_layer": -0.029}, "r2SCAN": {"vacuum_step_hafnia_less_silica_eV": -0.905, "slab_gap_eV": 4.211, "highest_filled_state_shares": {"O": 0.93, "Si": 0.01, "Hf": 0.02, "Lu": 0.03, "La": 0.02}, "lowest_empty_state_shares": {"O": 0.44, "Si": 0.0, "Hf": 0.51, "Lu": 0.04, "La": 0.01}, "threshold_shift_V": -0.949, "largest_force_left_eV_per_angstrom": 0.063, "dopants": {"La": {"effective_coordination_number": 5.51, "oxygen_bond_angstrom": 2.447, "share_of_its_oxygens_on_Si": 0.17, "share_of_its_oxygens_on_Hf": 0.75}, "Lu": {"effective_coordination_number": 4.78, "oxygen_bond_angstrom": 2.202, "share_of_its_oxygens_on_Si": 0.57, "share_of_its_oxygens_on_Hf": 0.39}}, "Si_O_Si_bridges": 41, "oxygens_on_one_Si": 14, "O_O_bonds": 0}, "structure_from_the_learned_potentials": {"cell_angstrom": [10.5, 10.5, 29.0], "elements": "O O O O O O O O O O Si O O Si O Si O Si Si Si O O Si O Si Si O O O O O O O O O Si Si Si Si O O O O Si Si Si Si O O O O O O Si O Si Si Si O Si Si O O O Si O O O O O O O Hf O O Hf O O O Hf Hf O Hf O Hf Hf Hf Hf O Hf O O Hf O O O Hf Hf Hf O O O O O O O O O O O O Hf Hf O Hf Hf O O O Hf O O Hf O O O O O Hf O O O O O O Hf O O Hf O O O O Hf O O O Lu O La Lu Lu O O O Lu O O La Lu Lu O O O", "tags": "00000010100110011001011100111000000101111111001101010010101110101011111111121122221111221121212211222221111222121122121111112121212212212211222211111111111111111111", "positions_angstrom": [[5.554, 1.892, 6.154], [6.562, 4.452, 5.646], [10.26, 9.547, 7.591], [0.335, 1.472, 8.71], [4.855, 10.169, 7.518], [3.696, 0.195, 5.178], [5.477, 0.602, 13.757], [0.95, 10.071, 5.264], [3.06, 5.479, 12.816], [6.982, 8.707, 7.619], [5.445, 3.518, 6.448], [5.54, 2.604, 15.222], [6.111, 9.604, 9.831], [2.313, 3.588, 6.082], [0.058, 5.784, 7.857], [3.313, 7.699, 9.351], [9.942, 4.082, 14.78], [0.138, 5.9, 6.242], [1.889, 1.726, 8.314], [2.921, 7.053, 12.449], [4.656, 7.613, 8.423], [1.571, 4.658, 10.051], [7.318, 7.541, 15.575], [7.576, 3.738, 10.007], [2.177, 0.62, 5.638], [10.296, 10.442, 8.92], [6.318, 2.946, 12.446], [1.368, 7.584, 12.512], [8.807, 10.194, 9.589], [8.821, 9.131, 5.561], [3.919, 3.954, 5.99], [5.776, 3.847, 8.038], [0.394, 7.495, 5.892], [2.238, 0.575, 7.246], [6.264, 9.827, 5.378], [7.679, 9.282, 10.318], [7.304, 8.705, 6.006], [2.454, 10.384, 10.351], [0.967, 5.905, 9.223], [0.872, 3.026, 12.953], [7.588, 9.706, 11.919], [6.105, 5.785, 9.775], [3.376, 7.224, 10.891], [10.067, 4.024, 13.17], [7.601, 5.665, 6.088], [6.919, 4.729, 8.842], [8.383, 8.903, 13.14], [3.653, 8.088, 13.492], [7.612, 5.646, 7.71], [0.077, 6.789, 10.294], [9.173, 5.46, 5.641], [9.278, 7.757, 12.446], [2.057, 3.175, 7.629], [10.387, 9.056, 6.048], [0.862, 9.999, 10.118], [5.102, 0.3, 6.034], [5.3, 2.266, 13.62], [5.566, 8.991, 8.384], [7.354, 5.455, 11.962], [0.023, 6.918, 11.9], [7.46, 3.848, 11.677], [7.103, 7.134, 5.551], [5.761, 7.568, 11.808], [1.957, 2.213, 5.215], [6.736, 6.644, 11.0], [1.336, 4.87, 5.732], [3.163, 9.31, 9.358], [7.83, 7.667, 10.247], [3.831, 2.839, 13.214], [2.162, 6.866, 8.632], [2.672, 1.446, 9.728], [9.395, 1.349, 15.922], [4.841, 3.24, 18.618], [9.324, 9.821, 14.012], [8.412, 7.05, 20.201], [1.354, 7.327, 22.29], [6.638, 9.729, 17.915], [8.414, 4.56, 19.585], [8.354, 5.962, 23.766], [10.104, 4.662, 23.395], [4.857, 2.078, 22.293], [4.857, 5.959, 23.762], [3.116, 0.612, 19.75], [1.305, 0.028, 15.212], [9.945, 9.939, 15.912], [8.306, 8.418, 18.551], [6.602, 9.911, 23.392], [6.607, 4.666, 23.393], [9.98, 7.09, 18.223], [6.578, 0.502, 19.598], [6.603, 8.438, 22.0], [3.358, 4.584, 17.974], [1.354, 2.076, 22.294], [1.426, 4.594, 19.779], [1.353, 8.767, 23.815], [8.352, 0.709, 23.769], [1.485, 3.236, 18.249], [10.063, 0.671, 19.661], [10.102, 9.913, 23.393], [3.105, 3.188, 22.008], [10.105, 3.188, 22.007], [8.351, 8.768, 23.812], [4.858, 3.519, 23.819], [7.2, 8.274, 14.071], [1.351, 7.098, 20.101], [4.81, 7.105, 20.027], [4.825, 4.569, 20.111], [4.851, 0.709, 23.765], [10.104, 8.438, 22.003], [3.104, 8.44, 22.003], [4.666, 9.846, 19.442], [8.354, 7.326, 22.288], [3.174, 5.867, 19.648], [8.26, 9.811, 19.964], [4.853, 7.327, 22.288], [3.106, 4.662, 23.395], [1.37, 1.849, 20.197], [1.355, 5.958, 23.763], [5.776, 7.553, 16.102], [6.649, 5.661, 19.686], [6.702, 7.175, 18.373], [9.977, 9.762, 18.098], [1.164, 8.29, 18.414], [1.868, 3.257, 16.184], [8.355, 3.519, 23.819], [8.281, 1.785, 19.968], [10.102, 5.91, 21.807], [6.215, 1.738, 17.911], [8.354, 2.076, 22.295], [4.927, 1.838, 20.193], [1.354, 3.516, 23.822], [3.097, 0.661, 21.808], [6.341, 4.426, 18.031], [3.104, 5.911, 21.808], [10.1, 0.66, 21.81], [5.01, 8.32, 18.004], [4.854, 8.767, 23.816], [6.602, 0.661, 21.808], [10.09, 5.625, 19.664], [1.536, 9.892, 19.519], [1.351, 0.708, 23.767], [6.606, 5.911, 21.805], [6.607, 3.189, 22.006], [3.103, 9.914, 23.393], [10.406, 4.623, 17.695], [8.262, 6.236, 15.618], [8.851, 3.359, 12.346], [10.389, 5.996, 16.027], [10.458, 5.454, 12.568], [3.443, 4.739, 15.324], [2.564, 8.709, 15.303], [0.688, 2.082, 14.978], [0.761, 8.282, 16.382], [3.04, 7.483, 18.081], [8.314, 8.637, 16.381], [2.477, 3.729, 11.754], [10.36, 2.03, 18.228], [3.212, 10.322, 11.739], [8.364, 3.182, 17.562], [5.696, 0.532, 16.112], [5.036, 9.43, 12.407], [3.179, 1.944, 18.241], [1.986, 6.292, 15.392], [4.124, 9.649, 16.525]]}, "structure_after_r2SCAN": {"cell_angstrom": [10.5, 10.5, 29.0], "elements": "O O O O O O O O O O Si O O Si O Si O Si Si Si O O Si O Si Si O O O O O O O O O Si Si Si Si O O O O Si Si Si Si O O O O O O Si O Si Si Si O Si Si O O O Si O O O O O O O Hf O O Hf O O O Hf Hf O Hf O Hf Hf Hf Hf O Hf O O Hf O O O Hf Hf Hf O O O O O O O O O O O O Hf Hf O Hf Hf O O O Hf O O Hf O O O O O Hf O O O O O O Hf O O Hf O O O O Hf O O O Lu O La Lu Lu O O O Lu O O La Lu Lu O O O", "tags": "00000010100110011001011100111000000101111111001101010010101110101011111111121122221111221121212211222221111222121122121111112121212212212211222211111111111111111111", "positions_angstrom": [[5.554, 1.892, 6.154], [6.562, 4.452, 5.646], [10.26, 9.547, 7.591], [0.335, 1.472, 8.71], [4.855, 10.169, 7.518], [3.696, 0.195, 5.178], [5.66, 0.787, 13.569], [0.95, 10.071, 5.264], [3.166, 5.591, 12.678], [6.982, 8.707, 7.619], [5.445, 3.518, 6.448], [5.743, 2.901, 14.95], [6.086, 9.643, 9.81], [2.313, 3.588, 6.082], [0.058, 5.784, 7.857], [3.284, 7.748, 9.273], [10.086, 4.243, 14.751], [0.138, 5.9, 6.242], [1.889, 1.726, 8.314], [3.004, 7.176, 12.368], [4.656, 7.613, 8.423], [1.593, 4.7, 9.978], [7.566, 7.772, 15.394], [7.73, 3.798, 9.926], [2.177, 0.62, 5.638], [10.296, 10.442, 8.92], [6.437, 3.07, 12.236], [1.462, 7.72, 12.448], [8.78, 10.259, 9.492], [8.821, 9.131, 5.561], [3.919, 3.954, 5.99], [5.776, 3.847, 8.038], [0.394, 7.495, 5.892], [2.238, 0.575, 7.246], [6.264, 9.827, 5.378], [7.68, 9.33, 10.212], [7.304, 8.705, 6.006], [2.452, 10.397, 10.323], [0.999, 5.948, 9.173], [0.999, 3.243, 12.864], [7.616, 9.845, 11.773], [6.099, 5.758, 9.796], [3.406, 7.305, 10.803], [10.173, 4.19, 13.134], [7.601, 5.665, 6.088], [6.919, 4.729, 8.842], [8.528, 9.129, 12.95], [3.818, 8.197, 13.353], [7.612, 5.646, 7.71], [0.163, 6.872, 10.236], [9.173, 5.46, 5.641], [9.375, 7.974, 12.234], [2.057, 3.175, 7.629], [10.387, 9.056, 6.048], [0.844, 10.021, 10.145], [5.102, 0.3, 6.034], [5.447, 2.427, 13.407], [5.566, 8.991, 8.384], [7.532, 5.558, 11.87], [0.116, 7.069, 11.827], [7.629, 3.955, 11.58], [7.103, 7.134, 5.551], [5.832, 7.601, 11.767], [1.957, 2.213, 5.215], [6.796, 6.692, 10.939], [1.336, 4.87, 5.732], [3.087, 9.349, 9.255], [7.831, 7.721, 10.125], [3.965, 2.922, 13.001], [2.182, 6.878, 8.53], [2.678, 1.462, 9.718], [9.587, 1.585, 15.636], [5.263, 3.676, 18.248], [9.522, 10.093, 13.696], [8.821, 7.487, 19.854], [1.76, 7.821, 21.907], [7.016, 10.132, 17.598], [8.809, 4.988, 19.226], [8.76, 6.456, 23.383], [10.51, 5.156, 23.012], [5.262, 2.572, 21.91], [5.262, 6.453, 23.379], [3.526, 1.051, 19.377], [1.6, 0.309, 15.001], [10.208, 10.213, 15.565], [8.681, 8.836, 18.25], [7.008, 10.405, 23.009], [7.013, 5.16, 23.01], [10.333, 7.478, 17.893], [7.002, 0.967, 19.249], [7.008, 8.933, 21.617], [3.752, 5.01, 17.635], [1.759, 2.571, 21.911], [1.846, 5.052, 19.467], [1.759, 9.261, 23.432], [8.758, 1.203, 23.387], [1.897, 3.659, 17.951], [10.454, 1.132, 19.256], [10.508, 10.407, 23.01], [3.511, 3.682, 21.626], [10.51, 3.683, 21.624], [8.757, 9.262, 23.429], [5.263, 4.013, 23.436], [7.384, 8.502, 13.904], [1.734, 7.567, 19.74], [5.14, 7.596, 19.65], [5.235, 5.035, 19.73], [5.256, 1.203, 23.382], [10.51, 8.932, 21.62], [3.51, 8.934, 21.62], [5.083, 10.314, 19.147], [8.759, 7.821, 21.905], [3.551, 6.305, 19.278], [8.668, 10.274, 19.628], [5.259, 7.821, 21.905], [3.511, 5.156, 23.012], [1.765, 2.332, 19.795], [1.761, 6.452, 23.38], [6.017, 7.806, 15.903], [7.073, 6.051, 19.324], [7.087, 7.597, 18.084], [10.341, 10.142, 17.754], [1.499, 8.718, 18.083], [2.268, 3.622, 15.898], [8.761, 4.013, 23.437], [8.718, 2.25, 19.585], [10.507, 6.404, 21.424], [6.646, 2.172, 17.565], [8.76, 2.57, 21.912], [5.341, 2.316, 19.827], [1.759, 4.01, 23.44], [3.502, 1.155, 21.426], [6.756, 4.847, 17.64], [3.51, 6.406, 21.426], [10.506, 1.154, 21.427], [5.368, 8.726, 17.759], [5.26, 9.261, 23.433], [7.007, 1.155, 21.426], [10.48, 6.039, 19.329], [1.937, 10.361, 19.109], [1.757, 1.202, 23.384], [7.012, 6.405, 21.422], [7.013, 3.683, 21.623], [3.508, 10.408, 23.01], [10.824, 5.032, 17.41], [8.511, 6.466, 15.414], [8.985, 3.475, 12.311], [10.723, 6.404, 15.769], [10.476, 5.667, 12.604], [3.84, 5.067, 15.051], [2.918, 8.945, 15.167], [1.009, 2.356, 14.884], [1.015, 8.569, 16.047], [3.366, 7.934, 17.672], [8.615, 8.892, 16.096], [2.605, 3.819, 11.612], [10.809, 2.41, 17.748], [3.284, 10.326, 11.663], [8.77, 3.63, 17.049], [6.059, 0.865, 15.866], [5.196, 9.542, 12.259], [3.614, 2.372, 17.877], [2.325, 6.605, 15.174], [4.477, 10.037, 16.292]]}, "run_times": ["melt and quench of 2 cells with the learned potential PET-MAD, 64 runs (164 atoms): 2,063 to 4,478 s each on 4 vCPUs (AMD EPYC, Intel Xeon).", "r²SCAN relaxation, 128 runs (164 atoms): 134 to 1,118 s each on 16 vCPUs (AMD EPYC, Intel Xeon).", "HSE06 single point, 4 runs (164 atoms): 460 to 933 s each on 16 vCPUs (AMD EPYC, Intel Xeon)."]}